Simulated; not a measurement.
{"formula": "Y3CoO6", "space_group": "Cmc2_1", "property": "surface energy and band edges", "of": {"face": "(1 0 0)", "termination": "half a plane of O, with Y at 1.27 Å, half a plane of O at 1.62 Å and YCoO2 at 3.00 Å beneath it as cut"}, "method": {"name": "r²SCAN+U (U = 2.3 eV on Co) on a slab", "program": "dft", "known_error": "Magnets with a gap are untested, and on ten faces of other crystals ionisation energies were on average 0.8 eV too low in r²SCAN and 0.4 eV off in HSE06, and up to 1.7 and 1.1 too low. No slab in those tests had a U."}, "notes": ["The slab was started in the crystal's magnetic order, and no other was tried at the face.", "The moments are sizes, for each element's outermost atoms, however deep those lie. Each is within a sphere whose radius is about 0.4 of its atom's shortest bond, so a change in that bond at the face changes the value by that alone.", "The cut isn't flat, but goes round some atoms.", "The cut breaks 20.0 Y–O (2.25 to 2.29 Å) bonds per nm², for the two new faces together.", "The slab is bare and stoichiometric. A learned potential (PET-OMat) chose its cut and starting positions, from which r²SCAN+U relaxed it, with its middle held. A reconstruction may have been missed.", "The remaining notes are on the crystal's structure and ground state.", "In our tests on oxides, the gap in r²SCAN with a U missed measured ones by 0.5 eV on average, and was about as often too wide as too narrow.", "r²SCAN+U can choose the wrong magnetic order, or give one to a crystal that really has none."], "caution": "Some of these results are doubtful; see the notes after them.", "values": {"surface_energy_J_per_m2": 1.48, "ionisation_energy_eV": 5.89, "electron_affinity_eV": 3.89, "gap_at_face_eV": 1.99, "tensile_surface_stress_averaged_over_directions_N_per_m": -0.5, "outer_atoms_move_out_from_slab_middle_A": {"O": -0.89}, "moment_within_spheres_of_topmost_atoms_μB": {"Co": 2.84}, "their_moment_within_spheres_in_the_crystal_μB": {"Co": 2.79}}, "structure": {"cell": {"a": 8.851, "b": 11.069, "c": 5.413}, "sites": [["Y", "4a", 0, 0.1025, 0], ["Y", "8b", 0.1964, 0.3918, 0.0504], ["Co", "4a", 0, 0.3142, 0.579], ["O", "4a", 0, 0.2841, 0.2483], ["O", "4a", 0, 0.4589, 0.7486], ["O", "8b", 0.1567, 0.2368, 0.766], ["O", "8b", 0.1606, 0.017, 0.2767]], "relaxed_in": "r²SCAN+U (U = 2.3 eV on Co)", "starting_structure": "a calculated one from the Alexandria database", "slab": {"atoms": 100, "thickness_A": 22.1, "surface_cell": {"a": 5.41, "b": 11.07, "gamma": 90.0}}}, "ground_state": {"method": "r²SCAN+U", "program": "dft", "energy_above_hull_meV_per_atom": 33, "magnetic_order": "ferromagnetic"}, "notes_on_the_results": {"notes": ["Those differ slightly, which adds to the error of any difference between the runs, and can by itself fail a check.", "Relaxing forms new Co–O bonds of 2.03 Å.", "It moves O atoms by up to 1.8 Å, so the values are of a face that has rearranged, and may no longer end as it was cut.", "A calculation of the band edges in HSE06 failed.", "In the slab's middle, the orbitals that have a U started from the crystal's own filling. Near its faces they went on from a thinner slab's, which had started from that too. The free atoms were slightly shaken. Some or all of the outer Co ions ended in another filling than the crystal's. The outer ions' other fillings weren't searched, and one may lie lower."]}, "run_times": {"this_property": ["The learned potential PET-OMat, first guess at the structure, which DFT may not use (20 atoms): 10 s on 4 vCPUs (AMD EPYC).", "The learned potential PET-OMat, screening and relaxations of candidate slabs, 5 runs: from 77 s (at most 96 atoms, 1 face) to 5.9 min (at most 96 atoms, 11 faces) on 16 vCPUs (AMD EPYC), summing to 18 min.", "r²SCAN+U relaxation in a fixed cell, 10 runs (spin-polarised): from 41 s (20 atoms, 48 k-points, 5 steps) to 16 min (100 atoms, 6 k-points, cell with vacuum, 9 steps) on 16 vCPUs, summing to 34 min.", "r²SCAN+U single point, 4 runs (20 atoms, spin-polarised): from 41 s (48 k-points) to 77 s (54 k-points) on 4 vCPUs (Intel Xeon), summing to 3.9 min.", "r²SCAN+U single point, 11 runs (spin-polarised): from 28 s (40 atoms, 6 k-points, cell with vacuum) to 9.2 min (20 atoms, 920 k-points) on 16 vCPUs (Intel Xeon), summing to 24 min.", "r²SCAN+U single point (120 atoms, 40 k-points, spin-polarised, cell with vacuum): 29 min on 32 vCPUs (Intel Xeon).", "r²SCAN+U single point with band energies, 3 runs (spin-polarised, cell with vacuum): from 6.9 min to 7.5 min (both of those: 60 atoms, 12 k-points, bands at 29 k-points) on 16 vCPUs (Intel Xeon), summing to 22 min.", "r²SCAN+U single point with band energies (20 atoms, 36 k-points, bands at 1 k-point, spin-polarised): 34 s on 4 vCPUs (Intel Xeon).", "HSE06 single point with band energies (20 atoms, 36 k-points, bands at 2 k-points, spin-polarised): 99 s on 16 vCPUs (Intel Xeon).", "HSE06 single point, 2 runs (40 atoms, 6 k-points, spin-polarised, cell with vacuum): 73 to 94 min each on 16 vCPUs (Intel Xeon).", "r²SCAN+U single point (120 atoms, 6 k-points, spin-polarised, cell with vacuum): 32 min on 32 vCPUs (Intel Xeon).", "HSE06 single point, unfinished (60 atoms, 6 k-points, spin-polarised, cell with vacuum): 20 h on 16 vCPUs (Intel Xeon).", "Together these used 424 vCPU-hours.", "These runs were for 5 cuts of its faces together."]}}